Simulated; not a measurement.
{"material": "GaSe on Mo₀.₅W₀.₅Se₂", "family": "stacked monolayers of unlike semiconductors", "design": {"first": "Mo0.5W0.5Se2", "second": "GaSe"}, "what": "The band offsets of one monolayer on another. The barrier for an electron is the second sheet's conduction edge less the first's, and for a hole the first's valence edge less the second's. Where a sheet's two faces are of different elements, the one named last faces the other sheet. A polar sheet's free structure may be given either way up. No sheet's stability was tested. Structures are Cartesian, in Å.", "method": "Each free sheet is relaxed in r²SCAN+rVV10 within its structure type, after a rough relaxation in PBEsol. Its band edges against the vacuum are HSE06's, with r²SCAN's shift by spin–orbit coupling. A slightly strained common cell, relaxed in r²SCAN+rVV10, adds the dipole that joining makes. It stands for a twisted or incommensurate stack, on which the spacing and binding depend. The sheets' mixing of states and screening of each other are left out, as are excitons, and an alloy is one ordered cell. All is in VASP, without spin polarisation.", "check_against_measurements": {"summary": "No barrier for electrons was scored against a measurement in this family. Five between dichalcogenides of Mo, W or Pt were missed by 0.07 eV on average (Baranowski 2017, Li 2021, Catanzaro 2023, Zhao 2024, Zhang 2025). The one that was found for another sheet, from MoS₂ into BN, is converted from two measurements for holes that disagree (Xing 2020, Huberich 2026), and the calculation is 1.3 eV under their mean. The barrier for holes failed its check, mostly through doubtful measurements that it missed by up to 2.8 eV, as from WSe₂ into SnS₂ (Zribi 2019). It was 0.4 to 0.5 eV too small into BN from three dichalcogenides (Ulstrup 2019, Sushko 2020, Magorrian 2022), and 0.4 too large from MoSe₂ into PbI₂ (Xiao 2020). From WS₂ into GaS it is 0.97 eV, against 0.58 for stoichiometric GaS and 0.92 for a sulphur-poor film (Lu 2021). The least change below is a guess from those misses. No binding energy was checked.", "properties": {"barrier for electrons": {"bar": "unchecked", "least_change_taken_as_resolved": "0.6 eV"}}, "failed": {"barrier for holes": "an error in a change of 1.12 eV, against a bar of 0.35 and 1.07 for predicting no change, mostly through three doubtful measurements among nine"}}, "caution": "Some of these results are doubtful; see the notes after them.", "first": {"name": "Mo0.5W0.5Se2", "formula": "MoWSe4", "structure_type": "trigonal prisms, with the metals ordered in a 2×2 cell", "edges_against_the_facing_vacuum_eV": {"r2SCAN": {"valence": -5.431, "conduction": -3.841}, "HSE06": {"valence": -5.625, "conduction": -3.689}, "HSE06_with_spin_orbit_shift": {"valence": -5.459, "conduction": -3.7}}, "edges_in_this_cell's_zone": ["K", "K"], "gap_eV": 1.759, "least_direct_gap_eV": 1.759, "vacuum_rise_from_far_to_facing_side_eV": -0.0, "before_relaxing": {"symbols": ["Se", "Mo", "Se", "Se", "Mo", "Se", "Se", "W", "Se", "Se", "W", "Se"], "cell": [[6.7072, 0.0, 0.0], [-3.3536, 5.808606, 0.0], [0.0, 0.0, 17.349461]], "positions": [[-0.0, 1.936202, 7.0], [0.0, 0.0, 8.674731], [-0.0, 1.936202, 10.349461], [-1.6768, 4.840505, 7.0], [-1.6768, 2.904303, 8.674731], [-1.6768, 4.840505, 10.349461], [3.3536, 1.936202, 7.0], [3.3536, 0.0, 8.674731], [3.3536, 1.936202, 10.349461], [1.6768, 4.840505, 7.0], [1.6768, 2.904303, 8.674731], [1.6768, 4.840505, 10.349461]]}, "relaxed": {"symbols": ["Se", "Mo", "Se", "Se", "Mo", "Se", "Se", "W", "Se", "Se", "W", "Se"], "cell": [[6.614551, 0.000337, 0.0], [-3.306984, 5.727864, 0.0], [0.0, 0.0, 17.327171]], "positions": [[0.001063, 1.909902, 7.0], [0.004813, 0.002779, 8.663585], [0.001063, 1.909902, 10.327171], [-1.652429, 4.773834, 7.0], [-1.648679, 2.866711, 8.663585], [-1.652429, 4.773834, 10.327171], [3.306635, 1.909087, 7.002465], [-0.004978, 5.72499, 8.663585], [3.306635, 1.909087, 10.324706], [1.653143, 4.773019, 7.002465], [1.648514, 2.861058, 8.663585], [1.653143, 4.773019, 10.324706]]}}, "second": {"name": "GaSe", "formula": "GaSe", "structure_type": "like GaSe, with pairs of bonded cations", "edges_against_the_facing_vacuum_eV": {"r2SCAN": {"valence": -6.069, "conduction": -3.491}, "HSE06": {"valence": -6.356, "conduction": -3.353}, "HSE06_with_spin_orbit_shift": {"valence": -6.333, "conduction": -3.35}}, "edges_in_this_cell's_zone": ["0.28 Å⁻¹ from Γ", "Γ"], "gap_eV": 2.983, "least_direct_gap_eV": 3.05, "vacuum_rise_from_far_to_facing_side_eV": 0.0, "before_relaxing": {"symbols": ["Se", "Ga", "Ga", "Se"], "cell": [[3.7268, 0.0, 0.0], [-1.8634, 3.227503, 0.0], [0.0, 0.0, 18.655148]], "positions": [[0.0, 2.151669, 7.0], [0.0, 0.0, 8.107574], [0.0, 0.0, 10.547574], [0.0, 2.151669, 11.655148]]}, "relaxed": {"symbols": ["Se", "Ga", "Ga", "Se"], "cell": [[3.751026, 0.0, 0.0], [-1.875513, 3.248484, 0.0], [0.0, 0.0, 18.760122]], "positions": [[-0.0, 2.165656, 7.0], [-0.0, 0.0, 8.164081], [-0.0, 0.0, 10.596041], [-0.0, 2.165656, 11.760122]]}}, "alignment": "type I, with both carriers lowest in Mo₀.₅W₀.₅Se₂", "barriers_from_first_into_second_eV": {"electron": 0.314, "hole": 0.91}, "stack": {"principal_strains": [[0.0113, 0.0112], [-0.0108, -0.0109]], "spacing_A": 3.524, "rigid_binding_meV_per_A2": 14.53, "rise_of_second_sheet_by_the_dipole_eV": -0.036, "before_relaxing": {"symbols": ["Se", "Mo", "Se", "Se", "Mo", "Se", "Se", "W", "Se", "Se", "W", "Se", "Se", "Mo", "Se", "Se", "Mo", "Se", "Se", "W", "Se", "Se", "W", "Se", "Se", "Mo", "Se", "Se", "Mo", "Se", "Se", "W", "Se", "Se", "W", "Se", "Se", "Mo", "Se", "Se", "Mo", "Se", "Se", "W", "Se", "Se", "W", "Se", "Se", "Ga", "Ga", "Se", "Se", "Ga", "Ga", "Se", "Se", "Ga", "Ga", "Se", "Se", "Ga", "Ga", "Se", "Se", "Ga", "Ga", "Se", "Se", "Ga", "Ga", "Se", "Se", "Ga", "Ga", "Se", "Se", "Ga", "Ga", "Se", "Se", "Ga", "Ga", "Se", "Se", "Ga", "Ga", "Se", "Se", "Ga", "Ga", "Se", "Se", "Ga", "Ga", "Se", "Se", "Ga", "Ga", "Se"], "cell": [[13.377048, 0.0, 0.0], [6.688524, 11.58553, 0.0], [0.0, 0.0, 25.363293]], "positions": [[5.016393, 4.826176, 7.0], [3.344262, 5.787145, 8.663585], [5.016393, 4.826176, 10.327171], [8.360655, 4.826176, 7.0], [6.688524, 5.787145, 8.663585], [8.360655, 4.826176, 10.327171], [3.344262, 1.931783, 7.002465], [8.360655, 2.902535, 8.663585], [3.344262, 1.931783, 10.324706], [6.688524, 1.931783, 7.002465], [5.016393, 2.902535, 8.663585], [6.688524, 1.931783, 10.324706], [11.704917, 4.826176, 7.0], [10.032786, 5.787145, 8.663585], [11.704917, 4.826176, 10.327171], [15.049179, 4.826176, 7.0], [13.377048, 5.787145, 8.663585], [15.049179, 4.826176, 10.327171], [10.032786, 1.931783, 7.002465], [15.049179, 2.902535, 8.663585], [10.032786, 1.931783, 10.324706], [13.377048, 1.931783, 7.002465], [11.704917, 2.902535, 8.663585], [13.377048, 1.931783, 10.324706], [8.360655, 10.618941, 7.0], [6.688524, 11.57991, 8.663585], [8.360655, 10.618941, 10.327171], [11.704917, 10.618941, 7.0], [10.032786, 11.57991, 8.663585], [11.704917, 10.618941, 10.327171], [6.688524, 7.724548, 7.002465], [11.704917, 8.6953, 8.663585], [6.688524, 7.724548, 10.324706], [10.032786, 7.724548, 7.002465], [8.360655, 8.6953, 8.663585], [10.032786, 7.724548, 10.324706], [15.049179, 10.618941, 7.0], [13.377048, 11.57991, 8.663585], [15.049179, 10.618941, 10.327171], [18.393441, 10.618941, 7.0], [16.72131, 11.57991, 8.663585], [18.393441, 10.618941, 10.327171], [13.377048, 7.724548, 7.002465], [18.393441, 8.6953, 8.663585], [13.377048, 7.724548, 10.324706], [16.72131, 7.724548, 7.002465], [15.049179, 8.6953, 8.663585], [16.72131, 7.724548, 10.324706], [17.288561, 7.002492, 18.363293], [17.803063, 9.081946, 17.199212], [17.803063, 9.081946, 14.767252], [17.288561, 7.002492, 13.603171], [13.687048, 7.893687, 18.363293], [14.20155, 9.973141, 17.199212], [14.20155, 9.973141, 14.767252], [13.687048, 7.893687, 13.603171], [14.716052, 4.328908, 18.363293], [15.230554, 6.408362, 17.199212], [15.230554, 6.408362, 14.767252], [14.716052, 4.328908, 13.603171], [10.085535, 8.784881, 18.363293], [10.600037, 10.864335, 17.199212], [10.600037, 10.864335, 14.767252], [10.085535, 8.784881, 13.603171], [11.114539, 5.220103, 18.363293], [11.629041, 7.299557, 17.199212], [11.629041, 7.299557, 14.767252], [11.114539, 5.220103, 13.603171], [12.143542, 1.655324, 18.363293], [12.658044, 3.734778, 17.199212], [12.658044, 3.734778, 14.767252], [12.143542, 1.655324, 13.603171], [7.513026, 6.111297, 18.363293], [8.027528, 8.190751, 17.199212], [8.027528, 8.190751, 14.767252], [7.513026, 6.111297, 13.603171], [8.54203, 2.546519, 18.363293], [9.056531, 4.625973, 17.199212], [9.056531, 4.625973, 14.767252], [8.54203, 2.546519, 13.603171], [16.259557, 10.56727, 18.363293], [10.085535, 1.061195, 17.199212], [10.085535, 1.061195, 14.767252], [16.259557, 10.56727, 13.603171], [4.940517, 3.437714, 18.363293], [5.455019, 5.517168, 17.199212], [5.455019, 5.517168, 14.767252], [4.940517, 3.437714, 13.603171], [12.658044, 11.458465, 18.363293], [6.484022, 1.952389, 17.199212], [6.484022, 1.952389, 14.767252], [12.658044, 11.458465, 13.603171], [2.368007, 0.76413, 18.363293], [2.882509, 2.843584, 17.199212], [2.882509, 2.843584, 14.767252], [2.368007, 0.76413, 13.603171], [6.484022, 9.676076, 18.363293], [0.31, 0.17, 17.199212], [0.31, 0.17, 14.767252], [6.484022, 9.676076, 13.603171]]}, "relaxed": {"symbols": ["Se", "Mo", "Se", "Se", "Mo", "Se", "Se", "W", "Se", "Se", "W", "Se", "Se", "Mo", "Se", "Se", "Mo", "Se", "Se", "W", "Se", "Se", "W", "Se", "Se", "Mo", "Se", "Se", "Mo", "Se", "Se", "W", "Se", "Se", "W", "Se", "Se", "Mo", "Se", "Se", "Mo", "Se", "Se", "W", "Se", "Se", "W", "Se", "Se", "Ga", "Ga", "Se", "Se", "Ga", "Ga", "Se", "Se", "Ga", "Ga", "Se", "Se", "Ga", "Ga", "Se", "Se", "Ga", "Ga", "Se", "Se", "Ga", "Ga", "Se", "Se", "Ga", "Ga", "Se", "Se", "Ga", "Ga", "Se", "Se", "Ga", "Ga", "Se", "Se", "Ga", "Ga", "Se", "Se", "Ga", "Ga", "Se", "Se", "Ga", "Ga", "Se", "Se", "Ga", "Ga", "Se"], "cell": [[13.377048, 0.0, 0.0], [6.688524, 11.58553, 0.0], [0.0, 0.0, 25.621016]], "positions": [[5.019396, 4.825385, 7.00506], [3.346886, 5.789989, 8.650526], [5.017536, 4.831001, 10.309065], [8.359388, 4.823182, 7.006049], [6.690345, 5.78674, 8.658515], [8.36412, 4.821343, 10.310916], [3.346083, 1.932493, 7.009643], [8.361369, 2.901929, 8.659164], [3.346542, 1.936813, 10.307697], [6.688311, 1.93389, 7.011069], [5.017416, 2.90568, 8.658396], [6.687168, 1.933382, 10.310407], [11.704945, 4.822671, 7.000723], [10.033619, 5.782286, 8.652445], [11.712558, 4.821206, 10.297473], [15.050884, 4.824707, 7.0], [13.378192, 5.785492, 8.645341], [15.053176, 4.832227, 10.295232], [10.032093, 1.931207, 7.009689], [15.052376, 2.904758, 8.653573], [10.034943, 1.930863, 10.308389], [13.378526, 1.931548, 7.008262], [11.706813, 2.90056, 8.653976], [13.383493, 1.935755, 10.303511], [8.360625, 10.617438, 7.007268], [6.689216, 11.578488, 8.658954], [8.361579, 10.616011, 10.312906], [11.702438, 10.619341, 7.004267], [10.031226, 11.579586, 8.658255], [11.699232, 10.613792, 10.306969], [6.688758, 7.725753, 7.010762], [11.701599, 8.695236, 8.650931], [6.687534, 7.72532, 10.309222], [10.030223, 7.725085, 7.006906], [8.359698, 8.695357, 8.658529], [10.033355, 7.717096, 10.299805], [15.048531, 10.620506, 7.004111], [13.373427, 11.579638, 8.656321], [15.040721, 10.617647, 10.306413], [18.393313, 10.618533, 7.006889], [16.719779, 11.578565, 8.658242], [18.39047, 10.619548, 10.31191], [13.375816, 7.726243, 7.002638], [18.393785, 8.698271, 8.657436], [13.373111, 7.722557, 10.289796], [16.722544, 7.728879, 7.005819], [15.046218, 8.698435, 8.649939], [16.71545, 7.731857, 10.297636], [17.289517, 7.002356, 18.617889], [17.801853, 9.083324, 17.43875], [17.803018, 9.084724, 15.008121], [17.292822, 6.996864, 13.832788], [13.68996, 7.894472, 18.61834], [14.203065, 9.978003, 17.440153], [14.204938, 9.98182, 15.012509], [13.694355, 7.896305, 13.843046], [14.715453, 4.327004, 18.619537], [15.232505, 6.40497, 17.44079], [15.234257, 6.403372, 15.012972], [14.711605, 4.322754, 13.836836], [10.085297, 8.783913, 18.618172], [10.598599, 10.863137, 17.439856], [10.59867, 10.86378, 15.010814], [10.087366, 8.789526, 13.831803], [11.114867, 5.22041, 18.619831], [11.633851, 7.298885, 17.44069], [11.632949, 7.300242, 15.012985], [11.1106, 5.224972, 13.83609], [12.143225, 1.65457, 18.620564], [12.656997, 3.733133, 17.440809], [12.655431, 3.730834, 15.009635], [12.138015, 1.65448, 13.825489], [7.513305, 6.111201, 18.619805], [8.02695, 8.188696, 17.439061], [8.024877, 8.188831, 15.008654], [7.513807, 6.111306, 13.824339], [8.542034, 2.547651, 18.621016], [9.05784, 4.625766, 17.439734], [9.056291, 4.625922, 15.009442], [8.539459, 2.550127, 13.822096], [16.260324, 10.568527, 18.619847], [10.084221, 1.063736, 17.439723], [10.083142, 1.066251, 15.007091], [16.263789, 10.56854, 13.826696], [4.938063, 3.438747, 18.620264], [5.456357, 5.5158, 17.438601], [5.457215, 5.514017, 15.008938], [4.938302, 3.433555, 13.824701], [12.657983, 11.459327, 18.619006], [6.48338, 1.956867, 17.440046], [6.484243, 1.957911, 15.010022], [12.661956, 11.462705, 13.829356], [2.367314, 0.76345, 18.619163], [2.87993, 2.841244, 17.439319], [2.88086, 2.83709, 15.010423], [2.365217, 0.762724, 13.825422], [6.484099, 9.674151, 18.619432], [0.307137, 0.167926, 17.439638], [0.305775, 0.166895, 15.006335], [6.484786, 9.674133, 13.821727]]}}, "notes_on_the_results": {"warnings": ["One barrier is too near zero for this method to settle the type of alignment."]}, "run_times": ["r²SCAN+rVV10 relaxation of a free sheet in VASP, on 5×5 k-points (12 atoms): 2,702 s on 16 vCPUs (Intel Xeon).", "r²SCAN and HSE06 bands of a free sheet in VASP, on 6×6 k-points (12 atoms): 463 s on 60 vCPUs (Intel Xeon).", "r²SCAN bands of a free sheet with spin–orbit coupling in VASP, on 6×6 k-points (12 atoms): 241 s on 60 vCPUs (Intel Xeon).", "r²SCAN+rVV10 relaxation of a free sheet in VASP, on 9×9 k-points (4 atoms): 320 s on 16 vCPUs (AMD EPYC).", "r²SCAN and HSE06 bands of a free sheet in VASP, on 12×12 k-points (4 atoms): 232 s on 16 vCPUs (AMD EPYC).", "r²SCAN bands of a free sheet with spin–orbit coupling in VASP, on 24×24 k-points (4 atoms): 278 s on 16 vCPUs (AMD EPYC).", "r²SCAN+rVV10 search for the stack's spacing in VASP, on 2×2 k-points (100 atoms): 4,818 s on 60 vCPUs (Intel Xeon).", "r²SCAN+rVV10 relaxation of the stack in VASP, on 2×2 k-points (100 atoms): 11,831 s on 60 vCPUs (Intel Xeon).", "r²SCAN+rVV10 energy and dipole of the stack in VASP, on 2×2 k-points (100 atoms): 910 s on 60 vCPUs (Intel Xeon).", "r²SCAN+rVV10 energy and dipole of the stack's lower sheet in VASP, on 2×2 k-points (48 atoms): 2,677 s on 60 vCPUs (Intel Xeon).", "r²SCAN+rVV10 energy and dipole of the stack's upper sheet in VASP, on 2×2 k-points (52 atoms): 1,967 s on 60 vCPUs (Intel Xeon)."]}